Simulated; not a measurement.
{"formula": "MgZr3", "space_group": "I4/mmm", "property": "electric field gradients and quadrupole couplings", "method": {"name": "r²SCAN", "program": "dft", "known_error": "In our tests on 74 crystals, 83 quadrupole couplings of various elements lay typically 10% from the measured ones, and within 25% four times in five, though small ones can be far off."}, "notes": ["The gradients are for atoms at rest. Vzz is the tensor's principal value of largest size. A coupling is the size of eQVzz/h, for the isotope's tabulated quadrupole moment Q (Stone, IAEA, INDC(NDS)-0833, 2021). A site's number counts its element's sites in the structure's order."], "caution": "Some of these results are doubtful; see the notes after them.", "structure": {"cell": {"a": 4.464, "c": 18.032}, "sites": [["Mg", "4e", 0, 0, 0.1246], ["Zr", "4c", 0, 0.5, 0], ["Zr", "4d", 0, 0.5, 0.25], ["Zr", "4e", 0, 0, 0.3753]], "relaxed_in": "r²SCAN", "starting_structure": "a calculated one from the Alexandria database"}, "values": {"sites": {"Mg": {"Vzz_1e21_V_per_m2": 0.35, "asymmetry": 0.0, "Vzz_axis": "along c", "isotope": "25Mg", "quadrupole_coupling_size_MHz": 1.67, "highest_NQR_line_MHz": 0.5}, "Zr1": {"Vzz_1e21_V_per_m2": 3.28, "asymmetry": 0.15, "isotope": "91Zr", "quadrupole_coupling_size_MHz": 14.0, "highest_NQR_line_MHz": 4.17}, "Zr2": {"Vzz_1e21_V_per_m2": -0.41, "asymmetry": 0.0, "isotope": "91Zr", "quadrupole_coupling_size_MHz": 1.76, "highest_NQR_line_MHz": 0.529}, "Zr3": {"Vzz_1e21_V_per_m2": 1.89, "asymmetry": 0.0, "isotope": "91Zr", "quadrupole_coupling_size_MHz": 8.06, "highest_NQR_line_MHz": 2.42}}}, "ground_state": {"method": "r²SCAN", "program": "dft", "energy_above_hull_meV_per_atom": 51, "magnetic_order": "none"}, "notes_on_the_results": {"notes": ["At Zr1, Zr2 and Zr3, a coarser mesh of k-points may change the gradient by up to a quarter, or by 0.04 × 10²¹ V/m² where it is small.", "The remaining notes are on the crystal's structure and ground state.", "Another structure of this formula, one from Alexandria in space group P4/mmm, lies 16 meV per atom below the crystal."]}, "run_times": {"this_property": ["r²SCAN single point with electric field gradients (8 atoms, 2,352 k-points): 11 s on 16 vCPUs (AMD EPYC).", "r²SCAN single point with electric field gradients (8 atoms, 1,125 k-points): 30 s on 4 vCPUs (Intel Xeon).", "Together these used 4.9 vCPU-minutes."]}}